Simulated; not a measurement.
{"formula": "Sc2MgPd4Al", "space_group": "R-3m", "property": "electric field gradients and quadrupole couplings", "method": {"name": "r²SCAN", "program": "our DFT code", "known_error": "In our tests on 74 crystals, 83 quadrupole couplings of various elements lay typically 10% from the measured ones, and within 25% four times in five, though small ones can be far off."}, "notes": ["The gradients are for atoms at rest. Vzz is the tensor's principal value of largest size. A coupling is the size of eQVzz/h, for the isotope's tabulated quadrupole moment Q (Stone, IAEA, INDC(NDS)-0833, 2021). A site's number counts its element's sites in the structure's order."], "caution": "Some of these results are doubtful; see the notes after them.", "values": {"sites": {"Sc": {"Vzz_1e21_V_per_m2": 0.08, "asymmetry": 0.0, "isotope": "45Sc", "quadrupole_coupling_size_MHz": 0.409, "highest_NQR_line_MHz": 0.088}, "Mg": {"Vzz_1e21_V_per_m2": 0.13, "asymmetry": 0.0, "isotope": "25Mg", "quadrupole_coupling_size_MHz": 0.611, "highest_NQR_line_MHz": 0.183}, "Pd1": {"Vzz_1e21_V_per_m2": 3.13, "asymmetry": 0.0, "isotope": "105Pd", "quadrupole_coupling_size_MHz": 50.0, "highest_NQR_line_MHz": 15.0}, "Pd2": {"Vzz_1e21_V_per_m2": -2.9, "asymmetry": 0.0, "isotope": "105Pd", "quadrupole_coupling_size_MHz": 46.3, "highest_NQR_line_MHz": 13.9}, "Al": {"Vzz_1e21_V_per_m2": -0.15, "asymmetry": 0.0, "Vzz_axis": "along c (towards a neighbouring Pd)", "isotope": "27Al", "quadrupole_coupling_size_MHz": 0.53, "highest_NQR_line_MHz": 0.159}}}, "structure": {"cell": {"a": 4.525, "c": 22.181}, "sites": [["Sc", "6c", 0, 0, 0.2495], ["Mg", "3a", 0, 0, 0], ["Pd", "6c", 0, 0, 0.1277], ["Pd", "6c", 0, 0, 0.378], ["Al", "3b", 0, 0, 0.5]], "relaxed_in": "r²SCAN", "starting_structure": "a calculated one from the Alexandria database"}, "ground_state": {"method": "r²SCAN", "program": "our DFT code", "energy_above_hull_meV_per_atom": 0, "magnetic_order": "none"}, "notes_on_the_results": {"notes": ["By Löwdin's projections, Al's p orbital along the axis of Vzz holds 0.89 electrons, and the two across it 0.88 each on average. These counts move charge from anions to cations, so they compare only between sites with like neighbours, and to about 0.03 electron. In our tests an imbalance of under 0.2 electron followed the gradient poorly.", "The gradient at Pd1 and Pd2 is what is left of large parts that cancel. In our repeats of gradients over 0.3 × 10²¹ V/m² that passed our other checks, our DFT code's and VASP's sizes differed by over a quarter at 3 of 36 sites of Pd and 12 of 55 of Pt.", "At Sc, Mg, Pd1 and Pd2, a coarser mesh of k-points may change the gradient by up to a quarter, or by 0.04 × 10²¹ V/m² where it is small."]}, "run_times": {"this_property": ["Our DFT code, r²SCAN single point with electric field gradients (8 atoms, 2,916 k-points): 12 s on 16 vCPUs (AMD EPYC).", "Our DFT code, r²SCAN single point with electric field gradients (8 atoms, 1,372 k-points): 22 s on 4 vCPUs (AMD EPYC).", "Our DFT code, r²SCAN single point (8 atoms, 864 k-points): 23 s on 4 vCPUs (AMD EPYC).", "Together these used 6.2 vCPU-minutes."]}}